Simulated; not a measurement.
{"formula": "IrTeI", "space_group": "P2_1/m", "property": "orbital make-up of the electronic states", "method": {"name": "r²SCAN+rVV10, with Löwdin's projections of the states", "program": "our DFT code", "known_error": "In our tests on 61 crystals, our DFT code and VASP agreed within 0.05 eV on a centre and 1 point on a share nine times in ten, but another choice of orbitals often changes a share by 10 to 60% of itself, and typically moves a centre by 0.1 eV, or by 0.3 for an early metal's d and 0.7 for a metal's p."}, "notes": ["Our DFT code projects the states on free atoms' orbitals, made orthogonal by Löwdin's method, and our own script averages over energy, so counts and shares are approximate.", "A shell's centre is the mean energy of the middle 80% of its filled states, over all its element's atoms, and its marks are the means around their 10% and 90% points. Its count includes its share of the bonds, so a formally empty shell has one too.", "Energies are from the valence-band top, and states are counted down to −12 eV, or −17 for Te 5s, Te 5p and I 5p. A shell may have gaps between its marks, so its centre is a mean and needn't be a level. Weight in a distant band can pull a mark far out, and the centre too.", "The shares of the highest filled and the lowest empty state are means over any states that are degenerate with them. Those within 0.3 eV can differ, since a flatter band nearby can outweigh that state.", "The rest of the states lies in shells that aren't named, such as most elements' outer s, or in no orbital, as between the atoms. Most metals' empty p shells aren't projected on, so their neighbours' counts and shares take in part of that weight.", "These states are calculated without spin–orbit coupling, which would split I 5p, Ir 5d and Te 5p."], "caution": "The crystal's structure or ground state is in some doubt; see the notes after the results.", "values": {"filled_shells": {"Ir 5d": {"electrons_per_atom": 8.1, "centre_eV": -2.58, "lower_mark_eV": -5.0, "upper_mark_eV": -0.9}, "Te 5s": {"electrons_per_atom": 1.8, "centre_eV": -11.62, "lower_mark_eV": -12.5, "upper_mark_eV": -7.5}, "Te 5p": {"electrons_per_atom": 4.0, "centre_eV": -3.44, "lower_mark_eV": -5.7, "upper_mark_eV": -0.9}, "I 5p": {"electrons_per_atom": 5.1, "centre_eV": -3.88, "lower_mark_eV": -5.9, "upper_mark_eV": -1.0}}, "shares_within_0.3_eV_of_the_valence_band_top_percent": {"Ir 5d": 41, "Te 5p": 28, "I 5p": 27, "Te 5s": 2, "the rest": 3}, "shares_within_0.3_eV_of_the_conduction_band_bottom_percent": {"Ir 5d": 46, "Te 5p": 30, "I 5p": 13, "Te 5s": 1, "the rest": 10}, "shares_of_the_highest_filled_state_percent": {"Ir 5d": 42, "Te 5p": 31, "I 5p": 22, "Te 5s": 1, "the rest": 4}, "shares_of_the_lowest_empty_state_percent": {"Ir 5d": 49, "Te 5p": 27, "I 5p": 12, "Te 5s": 2, "the rest": 10}}, "structure": {"cell": {"a": 6.125, "b": 3.914, "c": 6.985, "beta": 91.29}, "sites": [["Ir", "2e", 0.0054, 0.25, 0.2412], ["Te", "2e", 0.782, 0.25, 0.9192], ["I", "2e", 0.2407, 0.25, 0.5863]], "relaxed_in": "r²SCAN+rVV10", "starting_structure": "a calculated one from the Alexandria database"}, "ground_state": {"method": "r²SCAN+rVV10", "program": "our DFT code", "energy_above_hull_meV_per_atom": 57, "magnetic_order": "none"}, "notes_on_the_results": {"notes": ["The remaining notes are on the crystal's structure and ground state.", "In our tests on compounds of Rh, Ir, Pd, Pt or Au with oxygen or a halogen, so narrow a gap in r²SCAN+rVV10 was typically 45 to 65% narrower than HSE06's, which may itself be too wide."]}, "run_times": {"this_property": ["Our DFT code, r²SCAN+rVV10 single point with density of states (6 atoms, 200 k-points, 1,008-point k-mesh for the density of states): 35 s on 16 vCPUs (Intel Xeon)."]}}